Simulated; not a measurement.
{"formula": "La2SiO5", "space_group": "P2_1/c", "property": "infrared spectrum", "method": {"name": "r²SCAN, from the harmonic vibrations at Γ and the Born charges", "program": "dft", "known_error": "In our tests of r²SCAN on 200 measured infrared and Raman lines of 41 crystals, half of the frequencies were within 1.6% and nine in ten within 7%, soft ones worst, but no intensity was compared with a measurement."}, "notes": ["By symmetry, the optical modes are 24Ag + 24Bg, seen in Raman spectra alone; and 23Au + 22Bu, seen in infrared spectra alone.", "Only a few kinds of bond are examined in naming a mode's motion, so it may also stretch others.", "The lines are at their harmonic, transverse frequencies. Stability away from Γ wasn't calculated. Intensities are areas, averaged over directions and for a mole of the formula as it's written. A relative one has the largest as 100, and is null where symmetry forbids the line. Brackets give the direction of the field that is absorbed. Only the main shares of the kinetic energy are given.", "The remaining notes are on the crystal's structure and ground state.", "A crystal with this formula and space group has been made, but this one began from another, predicted structure, and needn't have the same arrangement of atoms.", "The gap in r²SCAN is typically 20 to 30% too narrow, by our tests."], "caution": "Some of these results are doubtful; see the notes after them.", "values": {"infrared_active_lines": 45, "strongest_line_cm-1": 869, "its_intensity_km_per_mol": 708, "total_intensity_km_per_mol": 6514, "highest_polar_longitudinal_frequency_cm-1": 987, "lines": [{"frequency_cm-1": 74, "symmetry": "Ag", "relative_intensity": null, "raman_active": true, "kinetic_energy": "La 84%"}, {"frequency_cm-1": 77, "symmetry": "Bu (⊥ b)", "relative_intensity": 0, "raman_active": false, "kinetic_energy": "La 92%"}, {"frequency_cm-1": 78, "symmetry": "Bg", "relative_intensity": null, "raman_active": true, "kinetic_energy": "La 85%"}, {"frequency_cm-1": 78, "symmetry": "Au (∥ b)", "relative_intensity": 0, "raman_active": false, "kinetic_energy": "La 91%"}, {"frequency_cm-1": 79, "symmetry": "Ag", "relative_intensity": null, "raman_active": true, "kinetic_energy": "La 86%"}, {"frequency_cm-1": 92, "symmetry": "Bg", "relative_intensity": null, "raman_active": true, "kinetic_energy": "La 84%"}, {"frequency_cm-1": 96, "symmetry": "Ag", "relative_intensity": null, "raman_active": true, "kinetic_energy": "La 80%, O 17%"}, {"frequency_cm-1": 96, "symmetry": "Au (∥ b)", "relative_intensity": 0, "raman_active": false, "kinetic_energy": "La 88%"}, {"frequency_cm-1": 100, "symmetry": "Au (∥ b)", "relative_intensity": 0, "raman_active": false, "kinetic_energy": "La 94%"}, {"frequency_cm-1": 102, "symmetry": "Bg", "relative_intensity": null, "raman_active": true, "kinetic_energy": "La 97%"}, {"frequency_cm-1": 103, "symmetry": "Ag", "relative_intensity": null, "raman_active": true, "kinetic_energy": "La 83%"}, {"frequency_cm-1": 103, "symmetry": "Bu (⊥ b)", "relative_intensity": 1, "raman_active": false, "kinetic_energy": "La 93%"}, {"frequency_cm-1": 108, "symmetry": "Ag", "relative_intensity": null, "raman_active": true, "kinetic_energy": "La 82%"}, {"frequency_cm-1": 114, "symmetry": "Bu (⊥ b)", "relative_intensity": 0, "raman_active": false, "kinetic_energy": "La 68%, O 25%"}, {"frequency_cm-1": 115, "symmetry": "Au (∥ b)", "relative_intensity": 0, "raman_active": false, "kinetic_energy": "La 74%, O 23%"}, {"frequency_cm-1": 131, "symmetry": "Bg", "relative_intensity": null, "raman_active": true, "kinetic_energy": "La 76%, O 22%"}, {"frequency_cm-1": 139, "symmetry": "Bg", "relative_intensity": null, "raman_active": true, "kinetic_energy": "La 88%"}, {"frequency_cm-1": 141, "symmetry": "Ag", "relative_intensity": null, "raman_active": true, "kinetic_energy": "O 66%, La 20%", "motion": "shifts SiO₄ groups"}, {"frequency_cm-1": 155, "symmetry": "Bu (⊥ b)", "relative_intensity": 27, "raman_active": false, "kinetic_energy": "O 46%, La 45%"}, {"frequency_cm-1": 163, "symmetry": "Bg", "relative_intensity": null, "raman_active": true, "kinetic_energy": "O 54%, La 30%, Si 16%"}, {"frequency_cm-1": 170, "symmetry": "Bu (⊥ b)", "relative_intensity": 50, "raman_active": false, "kinetic_energy": "O 57%, La 26%, Si 17%", "motion": "shifts SiO₄ groups"}, {"frequency_cm-1": 170, "symmetry": "Au (∥ b)", "relative_intensity": 8, "raman_active": false, "kinetic_energy": "La 43%, O 41%, Si 16%"}, {"frequency_cm-1": 170, "symmetry": "Ag", "relative_intensity": null, "raman_active": true, "kinetic_energy": "O 59%, La 23%, Si 18%", "motion": "shifts SiO₄ groups"}, {"frequency_cm-1": 172, "symmetry": "Bu (⊥ b)", "relative_intensity": 25, "raman_active": false, "kinetic_energy": "La 49%, O 44%"}, {"frequency_cm-1": 177, "symmetry": "Au (∥ b)", "relative_intensity": 0, "raman_active": false, "kinetic_energy": "O 50%, La 35%"}, {"frequency_cm-1": 177, "symmetry": "Bg", "relative_intensity": null, "raman_active": true, "kinetic_energy": "O 52%, La 32%, Si 16%"}, {"frequency_cm-1": 190, "symmetry": "Au (∥ b)", "relative_intensity": 44, "raman_active": false, "kinetic_energy": "O 54%, La 33%", "motion": "shifts SiO₄ groups"}, {"frequency_cm-1": 194, "symmetry": "Ag", "relative_intensity": null, "raman_active": true, "kinetic_energy": "O 74%, La 16%"}, {"frequency_cm-1": 195, "symmetry": "Bg", "relative_intensity": null, "raman_active": true, "kinetic_energy": "O 53%, La 47%"}, {"frequency_cm-1": 200, "symmetry": "Bu (⊥ b)", "relative_intensity": 82, "raman_active": false, "kinetic_energy": "O 61%, La 26%", "motion": "stretches La–O"}, {"frequency_cm-1": 201, "symmetry": "Ag", "relative_intensity": null, "raman_active": true, "kinetic_energy": "O 59%, La 30%", "motion": "stretches La–O"}, {"frequency_cm-1": 204, "symmetry": "Au (∥ b)", "relative_intensity": 2, "raman_active": false, "kinetic_energy": "O 61%, La 31%"}, {"frequency_cm-1": 205, "symmetry": "Ag", "relative_intensity": null, "raman_active": true, "kinetic_energy": "O 54%, La 41%", "motion": "stretches La–O"}, {"frequency_cm-1": 223, "symmetry": "Bg", "relative_intensity": null, "raman_active": true, "kinetic_energy": "O 63%, La 28%", "motion": "stretches La–O"}, {"frequency_cm-1": 227, "symmetry": "Bu (⊥ b)", "relative_intensity": 23, "raman_active": false, "kinetic_energy": "O 87%", "motion": "stretches La–O"}, {"frequency_cm-1": 237, "symmetry": "Ag", "relative_intensity": null, "raman_active": true, "kinetic_energy": "O 48%, La 47%"}, {"frequency_cm-1": 239, "symmetry": "Au (∥ b)", "relative_intensity": 3, "raman_active": false, "kinetic_energy": "O 88%", "motion": "stretches La–O"}, {"frequency_cm-1": 239, "symmetry": "Bu (⊥ b)", "relative_intensity": 5, "raman_active": false, "kinetic_energy": "O 61%, La 39%"}, {"frequency_cm-1": 244, "symmetry": "Bg", "relative_intensity": null, "raman_active": true, "kinetic_energy": "O 74%, Si 18%"}, {"frequency_cm-1": 245, "symmetry": "Au (∥ b)", "relative_intensity": 4, "raman_active": false, "kinetic_energy": "O 85%", "motion": "stretches La–O"}, {"frequency_cm-1": 253, "symmetry": "Au (∥ b)", "relative_intensity": 28, "raman_active": false, "kinetic_energy": "O 82%", "motion": "stretches La–O"}, {"frequency_cm-1": 253, "symmetry": "Bu (⊥ b)", "relative_intensity": 28, "raman_active": false, "kinetic_energy": "O 95%", "motion": "stretches La–O"}, {"frequency_cm-1": 290, "symmetry": "Bg", "relative_intensity": null, "raman_active": true, "kinetic_energy": "O 60%, Si 32%", "motion": "shifts SiO₄ groups"}, {"frequency_cm-1": 295, "symmetry": "Ag", "relative_intensity": null, "raman_active": true, "kinetic_energy": "O 97%", "motion": "turns SiO₄ groups"}, {"frequency_cm-1": 296, "symmetry": "Bg", "relative_intensity": null, "raman_active": true, "kinetic_energy": "O 93%", "motion": "turns SiO₄ groups"}, {"frequency_cm-1": 301, "symmetry": "Au (∥ b)", "relative_intensity": 12, "raman_active": false, "kinetic_energy": "O 97%", "motion": "turns SiO₄ groups"}, {"frequency_cm-1": 301, "symmetry": "Bu (⊥ b)", "relative_intensity": 4, "raman_active": false, "kinetic_energy": "O 98%", "motion": "turns SiO₄ groups"}, {"frequency_cm-1": 319, "symmetry": "Bg", "relative_intensity": null, "raman_active": true, "kinetic_energy": "O 96%", "motion": "stretches La–O"}, {"frequency_cm-1": 321, "symmetry": "Ag", "relative_intensity": null, "raman_active": true, "kinetic_energy": "O 99%", "motion": "stretches La–O"}, {"frequency_cm-1": 349, "symmetry": "Bu (⊥ b)", "relative_intensity": 6, "raman_active": false, "kinetic_energy": "O 97%", "motion": "bends SiO₄ groups"}, {"frequency_cm-1": 351, "symmetry": "Ag", "relative_intensity": null, "raman_active": true, "kinetic_energy": "O 100%", "motion": "stretches La–O"}, {"frequency_cm-1": 354, "symmetry": "Bg", "relative_intensity": null, "raman_active": true, "kinetic_energy": "O 98%", "motion": "bends SiO₄ groups"}, {"frequency_cm-1": 358, "symmetry": "Au (∥ b)", "relative_intensity": 6, "raman_active": false, "kinetic_energy": "O 99%", "motion": "bends SiO₄ groups"}, {"frequency_cm-1": 364, "symmetry": "Bg", "relative_intensity": null, "raman_active": true, "kinetic_energy": "O 97%", "motion": "stretches La–O"}, {"frequency_cm-1": 367, "symmetry": "Au (∥ b)", "relative_intensity": 15, "raman_active": false, "kinetic_energy": "O 96%", "motion": "stretches La–O"}, {"frequency_cm-1": 377, "symmetry": "Ag", "relative_intensity": null, "raman_active": true, "kinetic_energy": "O 99%", "motion": "bends SiO₄ groups"}, {"frequency_cm-1": 389, "symmetry": "Bu (⊥ b)", "relative_intensity": 2, "raman_active": false, "kinetic_energy": "O 98%", "motion": "bends SiO₄ groups"}, {"frequency_cm-1": 395, "symmetry": "Ag", "relative_intensity": null, "raman_active": true, "kinetic_energy": "O 99%", "motion": "bends SiO₄ groups"}, {"frequency_cm-1": 397, "symmetry": "Bg", "relative_intensity": null, "raman_active": true, "kinetic_energy": "O 98%", "motion": "bends SiO₄ groups"}, {"frequency_cm-1": 412, "symmetry": "Bu (⊥ b)", "relative_intensity": 34, "raman_active": false, "kinetic_energy": "O 78%, Si 19%", "motion": "stretches La–O"}, {"frequency_cm-1": 429, "symmetry": "Au (∥ b)", "relative_intensity": 46, "raman_active": false, "kinetic_energy": "O 87%", "motion": "stretches La–O"}, {"frequency_cm-1": 442, "symmetry": "Bu (⊥ b)", "relative_intensity": 9, "raman_active": false, "kinetic_energy": "O 86%", "motion": "stretches La–O"}, {"frequency_cm-1": 469, "symmetry": "Ag", "relative_intensity": null, "raman_active": true, "kinetic_energy": "O 76%, Si 23%", "motion": "bends SiO₄ groups"}, {"frequency_cm-1": 471, "symmetry": "Au (∥ b)", "relative_intensity": 2, "raman_active": false, "kinetic_energy": "O 77%, Si 21%", "motion": "bends SiO₄ groups"}, {"frequency_cm-1": 474, "symmetry": "Bg", "relative_intensity": null, "raman_active": true, "kinetic_energy": "O 86%", "motion": "stretches La–O"}, {"frequency_cm-1": 487, "symmetry": "Bu (⊥ b)", "relative_intensity": 65, "raman_active": false, "kinetic_energy": "O 70%, Si 30%", "motion": "bends SiO₄ groups"}, {"frequency_cm-1": 487, "symmetry": "Bg", "relative_intensity": null, "raman_active": true, "kinetic_energy": "O 68%, Si 31%", "motion": "bends SiO₄ groups"}, {"frequency_cm-1": 498, "symmetry": "Au (∥ b)", "relative_intensity": 0, "raman_active": false, "kinetic_energy": "O 86%", "motion": "stretches La–O"}, {"frequency_cm-1": 505, "symmetry": "Ag", "relative_intensity": null, "raman_active": true, "kinetic_energy": "O 79%, Si 19%", "motion": "bends SiO₄ groups"}, {"frequency_cm-1": 515, "symmetry": "Au (∥ b)", "relative_intensity": 0, "raman_active": false, "kinetic_energy": "O 76%, Si 23%", "motion": "bends SiO₄ groups"}, {"frequency_cm-1": 523, "symmetry": "Ag", "relative_intensity": null, "raman_active": true, "kinetic_energy": "O 81%, Si 18%", "motion": "bends SiO₄ groups"}, {"frequency_cm-1": 529, "symmetry": "Au (∥ b)", "relative_intensity": 23, "raman_active": false, "kinetic_energy": "O 74%, Si 25%", "motion": "bends SiO₄ groups"}, {"frequency_cm-1": 531, "symmetry": "Ag", "relative_intensity": null, "raman_active": true, "kinetic_energy": "O 73%, Si 25%", "motion": "bends SiO₄ groups"}, {"frequency_cm-1": 531, "symmetry": "Bu (⊥ b)", "relative_intensity": 12, "raman_active": false, "kinetic_energy": "O 81%, Si 18%", "motion": "bends SiO₄ groups"}, {"frequency_cm-1": 538, "symmetry": "Bg", "relative_intensity": null, "raman_active": true, "kinetic_energy": "O 84%, Si 15%", "motion": "bends SiO₄ groups"}, {"frequency_cm-1": 553, "symmetry": "Bu (⊥ b)", "relative_intensity": 0, "raman_active": false, "kinetic_energy": "O 87%", "motion": "bends SiO₄ groups"}, {"frequency_cm-1": 565, "symmetry": "Bg", "relative_intensity": null, "raman_active": true, "kinetic_energy": "O 89%", "motion": "bends SiO₄ groups"}, {"frequency_cm-1": 793, "symmetry": "Bu (⊥ b)", "relative_intensity": 70, "raman_active": false, "kinetic_energy": "O 73%, Si 27%", "motion": "stretches Si–O antisymmetrically"}, {"frequency_cm-1": 796, "symmetry": "Ag", "relative_intensity": null, "raman_active": true, "kinetic_energy": "O 74%, Si 26%", "motion": "stretches Si–O antisymmetrically"}, {"frequency_cm-1": 800, "symmetry": "Bg", "relative_intensity": null, "raman_active": true, "kinetic_energy": "O 85%", "motion": "stretches Si–O"}, {"frequency_cm-1": 801, "symmetry": "Au (∥ b)", "relative_intensity": 0, "raman_active": false, "kinetic_energy": "O 87%", "motion": "stretches Si–O"}, {"frequency_cm-1": 835, "symmetry": "Ag", "relative_intensity": null, "raman_active": true, "kinetic_energy": "O 83%, Si 17%", "motion": "stretches Si–O"}, {"frequency_cm-1": 839, "symmetry": "Bu (⊥ b)", "relative_intensity": 22, "raman_active": false, "kinetic_energy": "O 88%", "motion": "stretches Si–O"}, {"frequency_cm-1": 848, "symmetry": "Au (∥ b)", "relative_intensity": 21, "raman_active": false, "kinetic_energy": "O 77%, Si 23%", "motion": "stretches Si–O"}, {"frequency_cm-1": 849, "symmetry": "Bg", "relative_intensity": null, "raman_active": true, "kinetic_energy": "O 82%, Si 18%", "motion": "stretches Si–O"}, {"frequency_cm-1": 869, "symmetry": "Au (∥ b)", "relative_intensity": 100, "raman_active": false, "kinetic_energy": "O 57%, Si 43%", "motion": "stretches Si–O antisymmetrically"}, {"frequency_cm-1": 870, "symmetry": "Ag", "relative_intensity": null, "raman_active": true, "kinetic_energy": "O 62%, Si 38%", "motion": "stretches Si–O antisymmetrically"}, {"frequency_cm-1": 888, "symmetry": "Bu (⊥ b)", "relative_intensity": 100, "raman_active": false, "kinetic_energy": "O 60%, Si 40%", "motion": "stretches Si–O antisymmetrically"}, {"frequency_cm-1": 912, "symmetry": "Bg", "relative_intensity": null, "raman_active": true, "kinetic_energy": "O 51%, Si 49%", "motion": "stretches Si–O antisymmetrically"}, {"frequency_cm-1": 915, "symmetry": "Ag", "relative_intensity": null, "raman_active": true, "kinetic_energy": "O 55%, Si 44%", "motion": "stretches Si–O antisymmetrically"}, {"frequency_cm-1": 952, "symmetry": "Bg", "relative_intensity": null, "raman_active": true, "kinetic_energy": "O 58%, Si 42%", "motion": "stretches Si–O antisymmetrically"}, {"frequency_cm-1": 955, "symmetry": "Au (∥ b)", "relative_intensity": 17, "raman_active": false, "kinetic_energy": "O 57%, Si 42%", "motion": "stretches Si–O antisymmetrically"}, {"frequency_cm-1": 962, "symmetry": "Bu (⊥ b)", "relative_intensity": 21, "raman_active": false, "kinetic_energy": "O 54%, Si 46%", "motion": "stretches Si–O antisymmetrically"}]}, "structure": {"cell": {"a": 4.28, "b": 10.501, "c": 10.494, "beta": 90.72}, "sites": [["La", "4e", 0.2398, 0.0626, 0.139], ["La", "4e", 0.2447, 0.7081, 0.0787], ["Si", "4e", 0.3325, 0.1359, 0.7004], ["O", "4e", 0.2322, 0.2476, 0.2987], ["O", "4e", 0.2336, 0.5137, 0.2216], ["O", "4e", 0.2471, 0.5973, 0.4821], ["O", "4e", 0.2617, 0.1863, 0.5557], ["O", "4e", 0.2928, 0.6339, 0.7675]], "relaxed_in": "r²SCAN", "starting_structure": "a calculated one from the Alexandria database"}, "ground_state": {"method": "r²SCAN", "program": "dft", "energy_above_hull_meV_per_atom": 66, "magnetic_order": "none"}, "notes_on_the_results": {"notes": ["The second strongest line, at 888 cm⁻¹, is 100% as strong as the strongest, so a small error could make them change places.", "The Born charges, as means over directions and each element's atoms, are 4.02 for La, 3.17 for Si and −2.24 for O. A line's dipole needn't follow from the mean Born charges, since their principal values run from −2.89 to −1.59 for O.", "The remaining notes are on the crystal's structure and ground state.", "The crystal lies 66 meV per atom above another structure of this formula, one from the Materials Project in space group P2_1/c too but with its atoms arranged differently."]}, "run_times": {"this_property": ["r²SCAN DFPT Γ-point phonons, permittivity and Born charges with their ground state (32 atoms, 24 k-points, further k-points of its own for the field's response): 1.9 min on 16 vCPUs (AMD EPYC)."]}}